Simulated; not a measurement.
{"material": "P-3m1 PtSe₂(0001) on P4₂/mnm RuO₂(110)", "family": "joints between two conductors", "design": {"substrate": "RuO2", "film": "PtSe2", "fit": 1}, "method": "One abrupt interface between two stoichiometric slabs in vacuum, at 0 K, with the film strained to the substrate. Indices are on the axes of each space group's standard setting. Each crystal was relaxed beforehand in r²SCAN+rVV10 in VASP. The learned potential PET-MAD ranked its faces and endings, and with D3 chose the arrangement, and but for magnetic metals and some other magnets set the film's thinning and inner displacements and each slab's far face, which DFT holds as they are. r²SCAN+rVV10 in our DFT code (PAW, 480 eV, dipole correction) relaxed up to 6 Å on each side of the interface, and the same atoms of each slab alone, for up to three pairs of endings. The values are those of the pair with the highest work of separation less the cost of its two cuts, which is the potential's less what the bare slabs gain in DFT.", "check_against_measurements": {"summary": "The works were compared with published values for 30 pairs. The 6 pairs of solid elements, whose values rest on estimated surface energies, were 0.27 J/m² off (root mean square), but the 24 of a metal on a carbide, nitride or boride, mostly measured as liquid drops and then raised by 28% (the median by which the solid metals' calculated surface energies exceed their liquids' measured surface tensions), were 1.3 J/m² too high on average, and their differences hardly beat predicting none (1.15 against 1.26 J/m²). The work functions of 41 faces, nearly all of elements, were 0.31 eV off, and 0.11 eV too low on average. Works between other compounds, and the distance, are unchecked. About a fifth of the library was added after this comparison: most of its magnets, ordered alloys and semimetals, every crystal of over 24 atoms, and those with Pr, Nd or a noble gas.", "properties": {"work of separation": {"bar": "missed, with an error in a change of 1.18 J/m², against a bar of 0.45 and 1.44 for predicting no change", "least_change_taken_as_resolved": "1.45 J/m²"}, "contact potential": {"bar": "missed, with an error in a change of 0.41 eV, against a bar of 0.30 and 0.82 for predicting no change", "least_change_taken_as_resolved": "0.45 eV"}}}, "warnings": ["Nothing tests how far the two crystals would react in time, or whether this interface could be grown. Other faces, endings or oxygen contents can give very different values."], "caution": "Some of these results are doubtful; see the notes after them.", "substrate": {"formula": "RuO2", "space_group": "P4_2/mnm", "lattice_lengths_A": [4.469, 4.469, 3.11], "face": "(110)", "cells_in_the_ending": 1, "outer_planes_before_relaxing": "O, Ru₂O₂ at 1.2 Å, O at 2.5 Å", "on_the_relaxed_bare_face": "each element's outermost atom lies at a depth of 0.0 Å for O and 1.1 Å for Ru", "bare_work_function_eV": 5.47}, "film": {"formula": "PtSe2", "space_group": "P-3m1", "lattice_lengths_A": [3.73, 3.73, 5.346], "face": "(0001)", "cells_in_the_ending": 1, "outer_planes_before_relaxing": "Se, Pt at 1.3 Å, Se at 2.6 Å", "on_the_relaxed_bare_face": "each element's outermost atom lies at a depth of 0.0 Å for Se and 1.4 Å for Pt", "note": "The lattice lengths are the unstrained crystal's, and the bare levels the strained film's.", "bare_work_function_eV": 4.97}, "fit": "7 cells of PtSe₂(0001) on 4 of RuO₂(110), with [1-100] along [001], in 78.6 Å² and 159 atoms; the film is strained by −3.2% and −3.7% in the plane and +5.7% along its normal", "values": {"work_of_separation_J_per_m2": 0.47, "shortest_distance_across_A": 1.81, "contact_potential_eV": -0.5}, "standard_errors": {"contact_potential_eV": 0.31}, "definitions": {"work_of_separation_J_per_m2": "The energy to part the interface into two relaxed slabs, with the film still strained.", "shortest_distance_across_A": "The shortest distance between an atom of the substrate and one of the film.", "contact_potential_eV": "The film's work function less the substrate's, on the bare faces that join.", "standard_errors": "Rough allowances for tied endings, a field in a slab, charge in r²SCAN's bands or a semimetal's gap on the k-mesh. They aren't statistical, and leave out the method's own error."}, "search": ["the learned potential PET-MAD, with D3's dispersion, relaxed 32 placings, and has a work of separation of 0.50 J/m² for this one", "RuO₂ ends, before relaxing and in one cell of its face, in O, Ru₂O₂ at 1.2 Å, O at 2.5 Å", "PtSe₂ ends, before relaxing and in one cell of its face, in Se, Pt at 1.3 Å, Se at 2.6 Å"], "other_endings": [], "bonding": "shortest distance across 1.81 Å (Se–O, the film's atom first); contacts within 1.17 times their covalent radii and 0.7 Å of both atoms' shortest: Se–O 3.8 per nm² at 1.81–2.17 Å, Se–Ru 2.5 per nm² at 2.85–2.86 Å", "structure": {"cell_A": [[-6.22, 0.0, 0.0], [-3.11, -12.639, 0.0], [0.0, 0.0, 40.96]], "symbols": "O Ru Ru O O O O Ru Ru O O O O Ru Ru O O O O Ru Ru O O O O Ru Ru O O O O Ru Ru O O O O Ru Ru O O O O Ru Ru O O O O Ru Ru O O O O Ru Ru O O O O Ru Ru O O O O Ru Ru O O O O Ru Ru O O O O Ru Ru O O O O Ru Ru O O O O Ru Ru O O O Se Pt Se Se Pt Se Se Pt Se Se Pt Se Se Pt Se Se Pt Se Se Pt Se Se Pt Se Se Pt Se Se Pt Se Se Pt Se Se Pt Se Se Pt Se Se Pt Se Se Pt Se Se Pt Se Se Pt Se Se Pt Se Se Pt Se Se Pt Se Se Pt Se", "substrate_atoms": 96, "positions_from_the_learned_potential_A": [[-6.22, -6.31, 6.75], [-6.22, -3.16, 8.02], [-4.67, -6.32, 7.84], [-4.66, -4.36, 7.88], [-4.66, -1.96, 7.88], [-6.22, -6.32, 9.13], [-6.22, -3.16, 9.89], [-6.22, -6.32, 11.07], [-4.67, -3.16, 11.1], [-4.66, -1.22, 11.09], [-4.66, -5.1, 11.09], [-6.22, -3.16, 12.32], [-6.22, -6.32, 13.02], [-6.22, -3.16, 14.25], [-4.67, -6.32, 14.26], [-4.66, -4.38, 14.25], [-4.66, -1.94, 14.25], [-6.22, -6.32, 15.51], [-6.21, -3.17, 16.16], [-6.23, -6.3, 17.45], [-4.65, -3.15, 17.38], [-4.7, -1.21, 17.44], [-4.64, -5.1, 17.44], [-6.19, -3.32, 18.59], [-3.11, -6.31, 6.75], [-3.11, -3.16, 8.02], [-1.56, -6.32, 7.84], [-1.55, -4.36, 7.88], [-1.55, -1.96, 7.88], [-3.11, -6.32, 9.13], [-3.11, -3.16, 9.89], [-3.11, -6.32, 11.07], [-1.56, -3.16, 11.1], [-1.55, -1.22, 11.09], [-1.55, -5.1, 11.09], [-3.11, -3.16, 12.32], [-3.11, -6.32, 13.02], [-3.11, -3.16, 14.25], [-7.77, -6.32, 14.26], [-1.55, -4.38, 14.25], [-1.55, -1.94, 14.25], [-3.11, -6.32, 15.47], [-3.1, -3.15, 16.17], [-3.12, -6.34, 17.35], [-1.54, -3.17, 17.37], [-1.53, -1.22, 17.45], [-1.59, -5.11, 17.43], [-3.08, -3.02, 18.6], [-6.22, -12.63, 6.75], [-6.22, -9.48, 8.02], [-4.67, -12.64, 7.84], [-4.66, -10.68, 7.88], [-4.66, -8.28, 7.88], [-6.22, -12.64, 9.13], [-6.22, -9.48, 9.89], [-6.22, -12.64, 11.07], [-4.67, -9.48, 11.1], [-4.66, -7.54, 11.09], [-4.66, -11.42, 11.09], [-6.22, -9.48, 12.32], [-3.11, 0.0, 13.02], [-6.22, -9.48, 14.26], [-4.67, -12.64, 14.26], [-4.67, -10.7, 14.25], [-4.67, -8.26, 14.25], [-6.22, -12.64, 15.52], [-6.22, -9.48, 16.19], [-3.12, -0.03, 17.45], [-4.63, -9.48, 17.41], [-4.68, -7.54, 17.45], [-4.69, -11.42, 17.46], [-6.24, -9.45, 18.71], [-3.11, -12.63, 6.75], [-3.11, -9.48, 8.02], [-7.78, -12.64, 7.84], [-7.77, -10.68, 7.88], [-7.77, -8.28, 7.88], [-9.33, -12.64, 9.13], [-3.11, -9.48, 9.89], [-9.33, -12.64, 11.07], [-7.78, -9.48, 11.1], [-7.77, -7.54, 11.09], [-7.77, -11.42, 11.09], [-3.11, -9.48, 12.32], [0.0, 0.0, 13.02], [-3.11, -9.48, 14.24], [-7.77, -12.64, 14.26], [-7.77, -10.7, 14.25], [-7.78, -8.26, 14.25], [-3.11, -12.64, 15.48], [-3.12, -9.48, 16.17], [-3.12, -12.62, 17.36], [-7.81, -9.48, 17.39], [-7.78, -7.53, 17.45], [-7.78, -11.43, 17.45], [-3.09, -9.49, 18.55], [-2.28, -2.28, 34.21], [-1.25, -0.47, 32.82], [-3.33, -0.47, 31.45], [-2.31, -2.28, 28.63], [-1.27, -0.47, 27.25], [-3.35, -0.47, 25.86], [-2.35, -2.34, 23.0], [-1.32, -0.45, 21.74], [-3.31, -0.42, 20.21], [-5.39, -4.08, 34.21], [-4.36, -2.28, 32.82], [-6.44, -2.28, 31.45], [-5.42, -4.08, 28.63], [-4.38, -2.28, 27.25], [-6.46, -2.28, 25.86], [-5.46, -4.03, 23.0], [-4.39, -2.3, 21.57], [-6.48, -2.22, 20.25], [-5.39, -7.7, 34.21], [-4.36, -5.89, 32.82], [-6.44, -5.89, 31.45], [-5.42, -7.69, 28.63], [-4.38, -5.89, 27.25], [-6.46, -5.89, 25.86], [-5.46, -7.79, 23.13], [-4.42, -5.91, 21.74], [-6.41, -5.94, 20.2], [-2.28, -5.89, 34.21], [-1.25, -4.08, 32.82], [-3.33, -4.08, 31.45], [-2.31, -5.89, 28.63], [-1.27, -4.08, 27.25], [-3.35, -4.08, 25.86], [-2.31, -5.83, 23.02], [-1.28, -4.07, 21.56], [-3.37, -4.15, 20.24], [-5.39, -11.31, 34.21], [-4.36, -9.5, 32.82], [-6.44, -9.5, 31.45], [-5.42, -11.3, 28.63], [-4.38, -9.5, 27.25], [-6.46, -9.5, 25.86], [-5.47, -11.22, 23.13], [-4.34, -9.5, 21.68], [-6.43, -9.5, 20.48], [-8.5, -9.5, 34.21], [-7.47, -7.7, 32.82], [-3.33, -7.7, 31.45], [-8.53, -9.5, 28.63], [-7.49, -7.69, 27.25], [-3.35, -7.7, 25.86], [-8.52, -9.5, 23.05], [-7.5, -7.65, 21.67], [-3.36, -7.59, 20.32], [-5.39, -0.47, 34.21], [-7.47, -11.31, 32.82], [-3.33, -11.31, 31.45], [-5.42, -0.47, 28.63], [-7.49, -11.31, 27.25], [-3.35, -11.31, 25.86], [-5.43, -0.54, 23.02], [-7.51, -11.35, 21.67], [-3.36, -11.41, 20.31]], "relaxed_positions_A": [[-6.22, -6.31, 6.75], [-6.22, -3.16, 8.02], [-4.67, -6.32, 7.84], [-4.66, -4.36, 7.88], [-4.66, -1.96, 7.88], [-6.22, -6.32, 9.13], [-6.22, -3.16, 9.89], [-6.22, -6.32, 11.07], [-4.67, -3.16, 11.1], [-4.66, -1.22, 11.09], [-4.66, -5.1, 11.09], [-6.22, -3.16, 12.32], [-6.22, -6.32, 13.02], [-6.22, -3.15, 14.24], [-4.67, -6.32, 14.27], [-4.66, -4.39, 14.25], [-4.66, -1.93, 14.25], [-6.22, -6.32, 15.51], [-6.22, -3.17, 16.15], [-6.23, -6.31, 17.45], [-4.65, -3.15, 17.38], [-4.7, -1.22, 17.42], [-4.64, -5.1, 17.45], [-6.19, -3.33, 18.55], [-3.11, -6.31, 6.75], [-3.11, -3.16, 8.02], [-1.56, -6.32, 7.84], [-1.55, -4.36, 7.88], [-1.55, -1.96, 7.88], [-3.11, -6.32, 9.13], [-3.11, -3.16, 9.89], [-3.11, -6.32, 11.07], [-1.56, -3.16, 11.1], [-1.55, -1.22, 11.09], [-1.55, -5.1, 11.09], [-3.11, -3.16, 12.32], [-3.11, -6.32, 13.02], [-3.11, -3.17, 14.24], [-7.77, -6.32, 14.27], [-1.55, -4.39, 14.25], [-1.55, -1.93, 14.25], [-3.11, -6.33, 15.47], [-3.11, -3.16, 16.15], [-3.13, -6.34, 17.35], [-1.54, -3.18, 17.38], [-1.53, -1.23, 17.44], [-1.6, -5.1, 17.42], [-3.08, -3.0, 18.55], [-6.22, -12.63, 6.75], [-6.22, -9.48, 8.02], [-4.67, -12.64, 7.84], [-4.66, -10.68, 7.88], [-4.66, -8.28, 7.88], [-6.22, -12.64, 9.13], [-6.22, -9.48, 9.89], [-6.22, -12.64, 11.07], [-4.67, -9.48, 11.1], [-4.66, -7.54, 11.09], [-4.66, -11.42, 11.09], [-6.22, -9.48, 12.32], [-3.11, 0.0, 13.02], [-6.22, -9.48, 14.26], [-4.67, -12.64, 14.27], [-4.67, -10.71, 14.25], [-4.67, -8.25, 14.26], [-6.22, -12.64, 15.51], [-6.22, -9.48, 16.18], [-3.12, -0.02, 17.45], [-4.63, -9.48, 17.4], [-4.69, -7.55, 17.46], [-4.69, -11.42, 17.46], [-6.26, -9.48, 18.64], [-3.11, -12.63, 6.75], [-3.11, -9.48, 8.02], [-7.78, -12.64, 7.84], [-7.77, -10.68, 7.88], [-7.77, -8.28, 7.88], [-9.33, -12.64, 9.13], [-3.11, -9.48, 9.89], [-9.33, -12.64, 11.07], [-7.78, -9.48, 11.1], [-7.77, -7.54, 11.09], [-7.77, -11.42, 11.09], [-3.11, -9.48, 12.32], [0.0, 0.0, 13.02], [-3.12, -9.48, 14.24], [-7.77, -12.64, 14.27], [-7.77, -10.71, 14.26], [-7.77, -8.25, 14.26], [-3.11, -12.63, 15.47], [-3.13, -9.48, 16.16], [-3.13, -12.62, 17.36], [-7.82, -9.48, 17.39], [-7.78, -7.55, 17.45], [-7.78, -11.42, 17.45], [-3.08, -9.48, 18.58], [-2.3, -2.27, 34.37], [-1.26, -0.47, 32.98], [-3.34, -0.47, 31.61], [-2.32, -2.27, 28.79], [-1.29, -0.47, 27.41], [-3.37, -0.47, 26.02], [-2.34, -2.32, 23.08], [-1.31, -0.45, 21.8], [-3.32, -0.45, 20.26], [-5.41, -4.08, 34.37], [-4.37, -2.27, 32.98], [-6.45, -2.27, 31.61], [-5.43, -4.08, 28.79], [-4.4, -2.27, 27.41], [-6.48, -2.27, 26.02], [-5.45, -4.02, 23.08], [-4.4, -2.29, 21.66], [-6.5, -2.19, 20.36], [-5.41, -7.69, 34.37], [-4.37, -5.88, 32.98], [-6.45, -5.88, 31.61], [-5.43, -7.69, 28.79], [-4.4, -5.88, 27.41], [-6.48, -5.88, 26.02], [-5.48, -7.78, 23.1], [-4.42, -5.89, 21.8], [-6.43, -5.9, 20.26], [-2.3, -5.88, 34.37], [-1.26, -4.08, 32.98], [-3.34, -4.08, 31.61], [-2.32, -5.88, 28.79], [-1.29, -4.08, 27.41], [-3.37, -4.08, 26.02], [-2.32, -5.86, 23.07], [-1.29, -4.06, 21.66], [-3.39, -4.16, 20.36], [-5.41, -11.3, 34.37], [-4.37, -9.5, 32.98], [-6.45, -9.5, 31.61], [-5.43, -11.3, 28.79], [-4.4, -9.49, 27.41], [-6.48, -9.49, 26.02], [-5.48, -11.2, 23.1], [-4.38, -9.49, 21.65], [-6.48, -9.49, 20.44], [-8.52, -9.49, 34.37], [-7.48, -7.69, 32.98], [-3.34, -7.69, 31.61], [-8.54, -9.49, 28.79], [-7.51, -7.69, 27.41], [-3.37, -7.69, 26.02], [-8.56, -9.49, 23.03], [-7.52, -7.65, 21.67], [-3.38, -7.57, 20.31], [-5.41, -0.47, 34.37], [-7.48, -11.3, 32.98], [-3.34, -11.3, 31.61], [-5.43, -0.47, 28.79], [-7.51, -11.3, 27.41], [-3.37, -11.3, 26.02], [-5.43, -0.49, 23.07], [-7.53, -11.34, 21.67], [-3.38, -11.41, 20.31]], "largest_force_eV_per_A": 0.052}, "notes_on_the_results": {"warnings": ["PtSe₂ has few states at its Fermi level, which its faces, strain or doping can therefore move, and it's calculated without spin–orbit coupling. On this k-mesh its slab shows a gap of 0.63 eV, within which that level is unsure, and the standard errors allow half of it.", "The calculated cell of PtSe₂ differs in shape from its measured one by over 5%, so the fit and the strains may not be the real crystal's."]}, "run_times": ["structure search with the learned potential PET-MAD and D3 (159 atoms): 375 s on 16 vCPUs (AMD EPYC).", "r²SCAN+rVV10 relaxation of a slab in our DFT code, 3 runs (63 to 159 atoms): 114 to 1,138 s each on 16 vCPUs (AMD EPYC).", "r²SCAN+rVV10 single point of a slab in our DFT code (159 atoms): 555 s on 60 vCPUs (Intel Xeon).", "r²SCAN+rVV10 single point of a slab in our DFT code, 2 runs (63 to 96 atoms): 152 to 243 s each on 16 vCPUs (AMD EPYC)."]}